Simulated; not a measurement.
{"formula": "EuGe3", "space_group": "P6_3/mmc", "property": "Bader charges", "method": {"name": "r²SCAN, with Bader's analysis of the density", "program": "our DFT code", "known_error": "In our tests on over 100 crystals, our DFT code's and VASP's mean charges of an element differed by 0.01 e in the median, and by about 0.3 e at most, in perchlorates, where our DFT code's match a calculation with all the electrons."}, "notes": ["A Bader charge is not an oxidation state: in a salt it's usually smaller, and in an alloy it also counts how the atoms share the space.", "Our own script averages the atoms' charges, and gives any maximum of the density on a bond between two like atoms of a non-metal or metalloid to those atoms.", "Electrons between the atoms, as in an electride, count as an atom's unless the density has a maximum there.", "The remaining notes are on the crystal's structure and ground state.", "r²SCAN puts Eu's filled 4f levels too high, which narrows the gap of a compound of divalent Eu or closes it, and its volume can be 5% too small.", "r²SCAN can choose the wrong magnetic order in a metal."], "caution": "The crystal's structure or ground state is in some doubt; see the notes after the results.", "values": {"mean_charges_e": {"Eu": 1.33, "Ge": -0.44}, "mean_basin_volumes_Å3": {"Eu": 19.9, "Ge": 22.4}}, "structure": {"cell": {"a": 6.347, "c": 4.985}, "sites": [["Eu", "2c", "1/3", "2/3", 0.25], ["Ge", "6h", 0.8616, 0.7232, 0.25]], "relaxed_in": "r²SCAN", "starting_structure": "a calculated one from the Materials Project"}, "ground_state": {"method": "r²SCAN", "program": "our DFT code", "energy_above_hull_meV_per_atom": 98, "magnetic_order": "antiferromagnetic"}, "notes_on_the_results": {"notes": ["The remaining notes are on the crystal's structure and ground state.", "Learned potentials relaxed some other structures of this formula and put them higher, and DFT didn't calculate them, so one may still be lower."]}, "run_times": {"this_property": ["Our DFT code, r²SCAN single point with Bader charges (16 atoms, 320 k-points, spin-polarised): 96 s on 16 vCPUs (AMD EPYC)."]}}